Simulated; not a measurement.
{"material": "amorphous SiO₂/largely crystalline HfO₂ with an oxide layer of 50% Gd and 50% Sc, at 3.6×10¹⁴ cations/cm²", "family": "thinner and thicker dipole layers between amorphous silica and largely crystalline hafnia", "design": {"dopant": "Gd", "codopant": "Sc", "share": 50, "cations": 4}, "added_cations_1e14_per_cm2": {"Gd": 1.81, "Sc": 1.81}, "method": "Learned potentials made this structure. NEP89 quenched the two films, and PET-MAD relaxed them, and then, with every mass set to 25 u, melted the middle of the stack at 5000 K, held it at 3200 K for 4.5 ps, cooled it to 1400 K in 9 ps and then to 100 K, and relaxed it. r²SCAN in VASP at 420 eV (PAW, Γ point, dipole correction) then relaxed it for up to 12 steps, towards 0.12 eV/Å. Atoms tagged 0 stayed where the potentials put them, and those tagged 2 moved as one body. A threshold shift is the vacuum step of a blank, which is the same stack with a layer of HfO₂, less this stack's. The learned potential is poor for open 4f shells, so it melted Y in place of Gd, and only the DFT relaxation tells the two apart. There Gd is trivalent, with its 4f electrons held in the core, so their levels are left out of the gap. Our DFT code has no PAW file of Eu, Gd or Yb with 4f in the core, so VASP calculated these cells. The undoped ones are our DFT code's. The blank's layer has as many cations as this one. What HSE06 adds to the blank is taken from a blank with eight. No cell was tested for whether bonds still join the silica to the hafnia.", "check_against_measurements": "At this dose the method failed its check. With La, Al and Y, mean shifts from the blank were 0.165 V off, where predicting no shift gives 0.166, though the three came out in the measured order. From the stack with no layer, which wasn't the check's zero, they were 0.05 V off. The measured values were interpolated or scaled from other doses, and the other elements and quantities are unchecked at this one. Measured with Gd alone, in other stacks: about −0.35 V from a cap of unknown dose, though +0.11 V without the gate's silicon overlayer (Caraveo-Frescas et al., Applied Physics Letters, 2012). Measured with Sc alone, in other stacks: −0.05 V for a whole film of its oxide, with fixed charge taken out (Adachi et al., ECS Transactions 11(4), 157, 2007).", "limits": "There is no silicon channel, gate metal or fixed charge, and the layer was put at the interface by hand. The potentials have no explicit long-range electrostatics. PET-MAD's energies favour large dipoles more than r²SCAN's do, so it probably exaggerates differences between layers. The slab's free faces can set its gap. The melt's height is fixed by an assumed volume for each oxide, which the added thickness mostly repeats.", "note": "This is one small glass. Its step scatters from glass to glass by 0.6 to 1.2 V, depending on the layer, so only the mean of many is a prediction. A state's shares are of its weight inside VASP's PAW spheres, and another division would give other shares.", "zero_of_the_shifts": "The blank only adds HfO₂ to HfO₂, which should shift nothing, yet its vacuum step lies 0.21 ± 0.05 V from that of the stack with no layer, for an unknown cause. So the zero of these shifts is unsure by about that much, and those from the blank were mostly more negative than the measured ones. This layer's mean shift is negative from the blank and positive from the stack with no layer, so the calculation doesn't show which way it moves a threshold.", "threshold_shift_of_all_cells_V": {"mean": -0.132, "standard_error": 0.083, "cells": 128, "mean_from_the_stack_with_no_layer": 0.081}, "r2SCAN": {"vacuum_step_hafnia_less_silica_eV": -1.045, "slab_gap_eV": 4.246, "highest_filled_state_shares": {"O": 0.92, "Si": 0.0, "Hf": 0.06, "Sc": 0.01, "Gd": 0.02}, "lowest_empty_state_shares": {"O": 0.15, "Si": 0.0, "Hf": 0.67, "Sc": 0.18, "Gd": 0.0}, "threshold_shift_V": -0.226, "largest_force_left_eV_per_angstrom": 0.126, "dopants": {"Gd": {"effective_coordination_number": 4.71, "oxygen_bond_angstrom": 2.22, "share_of_its_oxygens_on_Si": 0.33, "share_of_its_oxygens_on_Hf": 0.78}, "Sc": {"effective_coordination_number": 4.21, "oxygen_bond_angstrom": 2.055, "share_of_its_oxygens_on_Si": 0.22, "share_of_its_oxygens_on_Hf": 0.89}}, "Si_O_Si_bridges": 44, "oxygens_on_one_Si": 8, "O_O_bonds": 0}, "structure_from_the_learned_potentials": {"cell_angstrom": [10.5, 10.5, 28.0], "elements": "O O Si Si O O O O O Si O O O Si Si Si O O Si O Si O O Si O Si O Si O O O O O O O Si Si O Si O Si Si Si O O O Si Si O Si O O O O Si O O Si O O O O O O Si O O O O O Si O Hf O O O O Hf Hf Hf O O O O O Hf O Hf O Hf O O O O Hf Hf O O Hf O O O Hf Hf Hf O O O O Hf O O Hf O O Hf Hf O O O O O O O O Hf O Hf O O O O Hf O O O Hf Hf O Hf O O Hf O O Sc O O O O O Sc Gd Gd", "tags": "0101110001010011111010110011101101100000001000010100000110111011010100112212122211112121211122221212111212221122211211221221111211121221222112121111111111", "positions_angstrom": [[4.548, 9.423, 6.344], [9.806, 3.472, 9.439], [1.286, 8.733, 8.954], [0.703, 2.703, 9.743], [3.322, 0.649, 10.427], [4.397, 2.899, 10.985], [8.358, 1.677, 8.515], [8.595, 7.397, 7.808], [8.01, 4.345, 7.62], [4.188, 6.537, 10.31], [7.079, 8.586, 5.855], [0.885, 1.688, 11.002], [4.397, 6.359, 8.732], [4.321, 5.8, 7.235], [5.387, 8.419, 12.267], [2.932, 9.647, 13.6], [8.768, 8.763, 9.975], [8.309, 5.571, 12.815], [9.407, 6.244, 11.816], [0.946, 1.65, 8.497], [9.334, 7.42, 9.242], [2.76, 8.645, 8.266], [5.889, 1.243, 9.731], [4.406, 4.158, 12.009], [8.089, 6.135, 5.629], [7.242, 4.876, 6.275], [6.918, 8.885, 12.0], [4.348, 1.761, 9.851], [4.355, 9.571, 12.825], [6.336, 0.711, 5.373], [4.768, 7.943, 10.835], [2.601, 6.385, 10.672], [6.229, 2.314, 7.412], [5.303, 7.299, 13.423], [2.786, 4.398, 12.373], [0.662, 1.818, 6.886], [0.393, 9.435, 6.279], [3.767, 2.085, 8.347], [6.037, 2.273, 5.814], [2.039, 2.406, 6.31], [8.977, 3.139, 8.084], [6.831, 1.205, 8.413], [1.864, 0.381, 11.066], [0.237, 0.528, 5.98], [6.647, 10.227, 7.792], [4.456, 2.57, 5.674], [3.451, 2.866, 6.929], [8.515, 9.013, 11.577], [1.895, 8.942, 5.837], [1.8, 5.093, 11.246], [9.952, 2.892, 6.801], [6.951, 3.549, 5.303], [3.434, 4.455, 7.211], [9.718, 8.455, 5.686], [8.378, 7.651, 6.221], [4.182, 0.116, 18.167], [1.671, 3.975, 10.052], [3.227, 8.516, 6.692], [10.115, 2.373, 14.356], [0.385, 5.534, 11.917], [1.987, 0.182, 12.691], [3.613, 6.975, 6.365], [7.262, 6.699, 15.255], [4.966, 5.374, 11.104], [6.135, 9.835, 6.294], [8.934, 6.194, 10.252], [0.512, 7.299, 9.13], [9.41, 7.806, 12.282], [0.296, 9.447, 7.892], [5.799, 5.492, 6.669], [8.253, 5.677, 14.441], [1.319, 9.542, 10.352], [1.539, 0.12, 21.167], [5.374, 8.874, 20.688], [1.311, 7.186, 19.184], [0.17, 0.124, 22.64], [1.498, 5.83, 17.058], [9.376, 1.87, 22.268], [1.538, 7.12, 21.166], [9.376, 8.868, 22.27], [0.954, 3.604, 18.907], [1.253, 3.734, 15.786], [1.526, 0.034, 18.997], [4.406, 8.601, 16.414], [5.419, 7.123, 22.646], [4.982, 7.004, 15.33], [8.23, 0.12, 22.696], [5.18, 5.401, 18.642], [2.65, 1.87, 20.884], [9.721, 3.724, 15.864], [2.17, 8.316, 14.043], [6.404, 3.645, 19.079], [0.171, 7.123, 22.641], [8.23, 3.621, 22.694], [4.123, 8.869, 22.271], [6.787, 7.12, 21.172], [7.807, 4.145, 14.973], [0.123, 5.376, 20.683], [0.352, 1.688, 18.39], [7.898, 1.87, 20.884], [9.11, 5.0, 17.452], [6.34, 1.886, 16.826], [5.872, 3.076, 14.981], [1.538, 3.62, 21.167], [3.009, 4.479, 16.482], [8.23, 7.119, 22.697], [5.419, 0.122, 22.645], [7.899, 5.371, 20.883], [8.508, 10.372, 15.519], [5.314, 2.009, 18.547], [7.901, 8.87, 20.884], [5.419, 3.622, 22.646], [4.122, 5.37, 22.272], [1.346, 8.697, 16.795], [9.507, 10.482, 18.418], [4.123, 1.869, 22.273], [5.339, 8.828, 18.419], [9.815, 5.819, 14.968], [0.124, 8.875, 20.684], [5.372, 5.375, 20.689], [3.925, 3.717, 18.19], [0.17, 3.622, 22.639], [2.978, 3.621, 22.694], [6.725, 6.832, 18.923], [3.073, 0.13, 14.914], [7.887, 0.36, 17.24], [5.266, 5.342, 16.55], [6.788, 0.119, 21.173], [6.557, 0.303, 19.027], [9.318, 2.209, 17.176], [5.255, 4.061, 13.345], [2.978, 0.12, 22.695], [0.198, 5.548, 18.54], [0.123, 1.875, 20.682], [2.652, 8.871, 20.88], [3.797, 2.984, 15.367], [9.375, 5.37, 22.269], [6.787, 3.621, 21.172], [5.372, 1.876, 20.688], [2.762, 10.12, 16.849], [1.559, 1.261, 16.752], [2.977, 7.12, 22.694], [0.296, 8.855, 18.589], [2.651, 5.371, 20.882], [9.034, 10.423, 12.041], [1.355, 7.049, 15.402], [9.541, 7.416, 18.106], [7.029, 8.879, 17.323], [4.225, 7.135, 18.63], [6.504, 1.649, 13.98], [3.182, 6.091, 15.192], [7.894, 6.915, 17.297], [8.513, 1.003, 13.764], [1.812, 2.019, 14.599]]}, "structure_after_r2SCAN": {"cell_angstrom": [10.5, 10.5, 28.0], "elements": "O O Si Si O O O O O Si O O O Si Si Si O O Si O Si O O Si O Si O Si O O O O O O O Si Si O Si O Si Si Si O O O Si Si O Si O O O O Si O O Si O O O O O O Si O O O O O Si O Hf O O O O Hf Hf Hf O O O O O Hf O Hf O Hf O O O O Hf Hf O O Hf O O O Hf Hf Hf O O O O Hf O O Hf O O Hf Hf O O O O O O O O Hf O Hf O O O O Hf O O O Hf Hf O Hf O O Hf O O Sc O O O O O Sc Gd Gd", "tags": "0101110001010011111010110011101101100000001000010100000110111011010100112212122211112121211122221212111212221122211211221221111211121221222112121111111111", "positions_angstrom": [[4.548, 9.423, 6.344], [9.832, 3.456, 9.437], [1.286, 8.733, 8.954], [0.732, 2.688, 9.751], [3.317, 0.593, 10.364], [4.407, 2.793, 11.042], [8.358, 1.677, 8.515], [8.595, 7.397, 7.808], [8.01, 4.345, 7.62], [4.281, 6.478, 10.319], [7.079, 8.586, 5.855], [0.925, 1.667, 11.01], [4.397, 6.359, 8.732], [4.321, 5.8, 7.235], [5.56, 8.38, 12.232], [3.115, 9.573, 13.512], [8.801, 8.713, 9.964], [8.435, 5.44, 12.768], [9.493, 6.148, 11.757], [0.946, 1.65, 8.497], [9.346, 7.377, 9.229], [2.76, 8.645, 8.266], [5.899, 1.234, 9.73], [4.503, 4.086, 12.019], [8.089, 6.135, 5.629], [7.242, 4.876, 6.275], [7.076, 8.892, 12.013], [4.349, 1.72, 9.847], [4.506, 9.538, 12.69], [6.336, 0.711, 5.373], [4.967, 7.84, 10.815], [2.698, 6.35, 10.717], [6.229, 2.314, 7.412], [5.494, 7.282, 13.411], [2.88, 4.345, 12.389], [0.662, 1.818, 6.886], [0.393, 9.435, 6.279], [3.767, 2.085, 8.347], [6.037, 2.273, 5.814], [2.039, 2.406, 6.31], [8.977, 3.139, 8.084], [6.831, 1.205, 8.413], [1.885, 0.342, 11.062], [0.237, 0.528, 5.98], [6.647, 10.227, 7.792], [4.456, 2.57, 5.674], [3.451, 2.866, 6.929], [8.66, 8.953, 11.571], [1.895, 8.942, 5.837], [1.901, 5.037, 11.247], [9.952, 2.892, 6.801], [6.951, 3.549, 5.303], [3.434, 4.455, 7.211], [9.718, 8.455, 5.686], [8.378, 7.651, 6.221], [4.633, 0.042, 18.078], [1.742, 3.933, 10.042], [3.227, 8.516, 6.692], [10.402, 2.349, 14.292], [0.463, 5.442, 11.867], [2.11, 0.117, 12.67], [3.613, 6.975, 6.365], [7.493, 6.568, 15.199], [5.042, 5.258, 11.044], [6.135, 9.835, 6.294], [8.972, 6.119, 10.208], [0.512, 7.299, 9.13], [9.514, 7.701, 12.231], [0.296, 9.447, 7.892], [5.799, 5.492, 6.669], [8.469, 5.529, 14.392], [1.311, 9.511, 10.361], [2.013, 0.012, 21.038], [5.848, 8.767, 20.559], [1.748, 7.08, 19.073], [0.644, 0.016, 22.511], [1.878, 5.74, 16.99], [9.85, 1.762, 22.139], [2.012, 7.012, 21.037], [9.85, 8.761, 22.141], [1.395, 3.506, 18.776], [1.557, 3.676, 15.753], [1.979, -0.075, 18.871], [4.78, 8.537, 16.346], [5.893, 7.015, 22.517], [5.306, 6.907, 15.304], [8.705, 0.012, 22.567], [5.662, 5.26, 18.523], [3.125, 1.762, 20.755], [10.041, 3.647, 15.805], [2.399, 8.206, 13.907], [6.867, 3.532, 18.962], [0.645, 7.015, 22.512], [8.704, 3.513, 22.566], [4.597, 8.761, 22.142], [7.261, 7.013, 21.044], [8.062, 4.001, 14.937], [0.598, 5.268, 20.554], [0.762, 1.587, 18.282], [8.373, 1.763, 20.755], [9.497, 4.902, 17.404], [6.722, 1.803, 16.72], [6.112, 2.995, 14.933], [2.012, 3.513, 21.038], [3.356, 4.382, 16.47], [8.704, 7.012, 22.568], [5.893, 0.014, 22.516], [8.374, 5.264, 20.754], [8.828, 10.36, 15.386], [5.734, 1.911, 18.452], [8.375, 8.762, 20.755], [5.893, 3.514, 22.518], [4.597, 5.262, 22.144], [1.796, 8.616, 16.705], [9.961, 10.359, 18.261], [4.598, 1.761, 22.144], [5.78, 8.748, 18.299], [10.025, 5.706, 14.9], [0.598, 8.767, 20.555], [5.847, 5.267, 20.56], [4.36, 3.595, 18.152], [0.644, 3.514, 22.51], [3.452, 3.513, 22.566], [7.202, 6.713, 18.817], [3.333, 0.01, 14.837], [8.314, 0.311, 17.146], [5.561, 5.151, 16.433], [7.262, 0.012, 21.044], [7.025, 0.217, 18.909], [9.696, 2.12, 17.128], [5.399, 4.003, 13.326], [3.453, 0.012, 22.566], [0.598, 5.457, 18.456], [0.598, 1.767, 20.553], [3.126, 8.763, 20.751], [4.083, 2.865, 15.372], [9.849, 5.262, 22.14], [7.261, 3.513, 21.044], [5.846, 1.768, 20.56], [3.166, 10.067, 16.795], [1.935, 1.184, 16.668], [3.452, 7.012, 22.565], [0.748, 8.75, 18.486], [3.125, 5.263, 20.753], [9.285, 10.332, 11.993], [1.723, 6.972, 15.356], [10.016, 7.324, 17.953], [7.452, 8.797, 17.218], [4.734, 7.007, 18.475], [6.665, 1.59, 13.872], [3.518, 5.993, 15.157], [8.336, 6.85, 17.182], [8.74, 1.036, 13.635], [2.11, 1.966, 14.501]]}, "run_times": ["melt and quench of 2 cells with the learned potential PET-MAD, 64 runs (154 atoms): 2,725 to 5,747 s each on 4 vCPUs (AMD EPYC, Intel Xeon).", "r²SCAN relaxation in VASP, 128 runs (154 atoms): 889 to 4,118 s each on 16 vCPUs (AMD EPYC, Intel Xeon).", "HSE06 single point in VASP, 4 runs (154 atoms): 1,072 to 1,148 s each on 16 vCPUs (AMD EPYC, Intel Xeon)."]}